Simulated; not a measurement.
{"formula": "Sr5Ge2N6", "space_group": "C2/c", "property": "refractive index and optical absorption", "method": {"name": "r²SCAN by independent particles, moved to HSE06's gap, without excitons, local fields, phonons or spin–orbit coupling", "program": "dft", "known_error": "In our tests on 54 crystals with direct gaps over 1.2 eV, it missed the refractive index measured below the gap by 3% on average, while Abbe numbers were about a quarter too high, and absorption near the edge was often only half the measured."}, "notes": ["The onsets share the error of HSE06's gap. In our tests on 150 semiconductors to which it gave 1 to 4 eV, HSE06 missed the measured gap by 0.3 eV on average, and was up to about 1 eV too narrow in ionic ones.", "The remaining notes are on the crystal's structure and ground state.", "The gap in r²SCAN is typically 20 to 30% too narrow, by our tests."], "values": {"refractive_index_at_long_wavelengths": 2.24, "electronic_permittivity": 5.0, "refractive_index_at_589_nm": 2.35, "refractive_index_at_589_nm_by_polarisation": {"at 4° from c": 2.32, "nearly perpendicular to the bc plane": 2.36, "along b": 2.38}, "birefringence_at_long_wavelengths": 0.036, "birefringence_at_589_nm": 0.052, "abbe_number": null, "onset_of_direct_absorption_at_1_per_μm_eV": 2.94, "onset_above_band_gap_eV": 0.43, "onset_of_direct_absorption_at_10_per_μm_eV": 3.68, "direct_absorption_at_589_nm_per_μm": 0, "efficiency_of_an_ideal_solar_cell_0.5_μm_thick_by_direct_absorption_percent": 4.5}, "structure": {"cell": {"a": 10.381, "b": 6.556, "c": 13.561, "beta": 100.17}, "sites": [["Sr", "4e", 0, 0.1215, 0.25], ["Sr", "8f", 0.0581, 0.2344, 0.9968], ["Sr", "8f", 0.1553, 0.4122, 0.7155], ["Ge", "8f", 0.223, 0.3746, 0.4239], ["N", "8f", 0.0564, 0.4613, 0.373], ["N", "8f", 0.1484, 0.0435, 0.6483], ["N", "8f", 0.2169, 0.0744, 0.4364]], "relaxed_in": "r²SCAN", "starting_structure": "a calculated one from the Materials Project"}, "ground_state": {"method": "r²SCAN", "program": "dft", "energy_above_hull_meV_per_atom": 0, "magnetic_order": "none"}, "notes_on_the_results": {"notes": ["Every transition is moved up by 0.65 eV, which makes the least direct gap 2.63 eV, as in HSE06. The band gap in HSE06 is 2.51 eV, and without phonons nothing is absorbed between the two.", "The transition across r²SCAN's least direct gap, at Γ, is forbidden or nearly so: its Kane energy 2|p|²/m is under 0.01 eV. The first transition at that point whose mean Kane energy is 1 eV or more lies 0.25 eV higher.", "Direct absorption that is under 1 per μm, but can still matter in a thick piece, begins at the least direct gap of 2.63 eV.", "Some polarisation reaches 1 per μm at 2.91 eV, and at 3.11 eV all of them do, a spread of 0.20 eV. The first polarisation lies along b and the last perpendicular to the bc plane, 90° apart.", "Up to 10 eV, the mean ε₂, smoothed, has peaks of 5.5 at 4.7 eV and 5.6 at 7.7 eV.", "The mean index rises by 0.1073 from 656 to 486 nm, for an Abbe number of 12.6, which doesn't count, since the crystal absorbs at or near those wavelengths.", "Sunlight (AM1.5G) offers 6.1 mA/cm² above the band gap of 2.51 eV, of which a film 500 nm thick on a mirror, with no reflection at its front, absorbs 2.3 by direct transitions. With only the radiative loss of a perfect absorber with that gap, a film's efficiency would be 4.5%."]}, "run_times": {"this_property": ["HSE06 single point with band energies (26 atoms, 30 k-points, bands at 3 k-points): 51 s on 16 vCPUs (AMD EPYC).", "r²SCAN single point with independent-particle optics (26 atoms, 42 k-points, 141 empty bands): 18 min on 4 vCPUs (AMD EPYC).", "r²SCAN single point with independent-particle optics (26 atoms, 42 k-points, 1 k-point for the optics, 90 empty bands): 20 s on 16 vCPUs (AMD EPYC).", "Together these used 93 vCPU-minutes."]}}